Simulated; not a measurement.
{"formula": "Bi4Te3S3", "space_group": "R3m", "property": "point defect", "of": {"defect": "S vacancy", "site": ["S", "3a", 0, 0, 0.689]}, "method": {"name": "HSE06 supercell at one k-point, with the atoms held where r²SCAN+rVV10 left them after a search in PBEsol, and corrected for its size", "program": "VASP 6.6.1, with our DFT code for the band gap and the permittivities, and pydefect 0.10.1 for the correction", "known_error": "Seven anion vacancies' levels were 0.5 eV from measured ones on average."}, "notes": ["The remaining notes are on the crystal's structure and ground state.", "Without spin–orbit coupling, the gap in r²SCAN+rVV10 of a compound of Pb, Bi or Po can be far wider than the real one, as it is in PbTe and Bi₂Te₃.", "With spin–orbit coupling a gap in r²SCAN+rVV10 is usually too narrow, so it needn't be nearer the real one than the gap without."], "caution": "Some of these results are doubtful; see the notes after them.", "values": {"host_band_gap_eV": 0.73, "stable_charges": null, "transition_levels": [{"charges": "+2/+1", "above_valence_band_eV": null, "below_conduction_band_eV": null}, {"charges": "+1/0", "above_valence_band_eV": null, "below_conduction_band_eV": null}]}, "structure": {"cell": {"a": 4.197, "c": 59.633}, "sites": [["Bi", "3a", 0, 0, 0], ["Bi", "3a", 0, 0, 0.1013], ["Bi", "3a", 0, 0, 0.4937], ["Bi", "3a", 0, 0, 0.6072], ["Te", "3a", 0, 0, 0.1907], ["Te", "3a", 0, 0, 0.4046], ["Te", "3a", 0, 0, 0.9103], ["S", "3a", 0, 0, 0.3038], ["S", "3a", 0, 0, 0.689], ["S", "3a", 0, 0, 0.7979]], "relaxed_in": "r²SCAN+rVV10", "starting_structure": "a calculated one from the Materials Project"}, "ground_state": {"method": "r²SCAN+rVV10", "program": "our DFT code", "energy_above_hull_meV_per_atom": 14, "magnetic_order": "none"}, "notes_on_the_results": {"notes": ["Charges from +2 to 0 were calculated, in a supercell of 70 atoms whose images lie 11.1 Å apart. There, at one mean-value k-point, away from Γ, VASP relaxed ten defect structures with PBEsol, and then, with r²SCAN+rVV10, the best at each charge that the defect held. A relaxation stops, often at its first step in the second functional, once it is predicted to gain under 4 meV more in the first or 8 meV in the second, and that gain is counted. One that runs out of steps may have up to 50 meV left. The size correction (after Kumagai and Oba) uses a static permittivity taken as 16 to 94 by axis. In our DFT code's perturbation theory with r²SCAN a polar vibration is too near zero in frequency to fix the permittivity, and that vibration is taken as real and very soft. Of three sites it is on the one that is lowest at a charge of +2, by 0.17 and 0.59 eV in PBEsol. Its other charges were started only there, and on another site its levels may differ.", "VASP then ran HSE06 on three of the defect's structures and on the perfect cell, with the atoms held. Those are the states that were stable in r²SCAN or might become so, and the hybrid hasn't tested any other charge. The valence-band top is the perfect cell's highest level, moved by r²SCAN's step from its k-point to the true top, and the gap of 0.7 eV is HSE06's by our DFT code. Spin–orbit coupling is left out, and may narrow that gap by up to about 1 eV.", "As the Fermi level rises through the gap, the defect's charge seems to go from +2 to +1, then 0. (+2/+1) isn't settled: at a charge of +1, not every starting structure settled in the search for a distortion that traps its electron. (+1/0) isn't settled: at a charge of +1, not every starting structure settled in the search for a distortion that traps its electron. It isn't known whether the defect can turn negative.", "Counting from the valence-band top, the study from r²SCAN+rVV10's energies, in the same gap, has (+2/0) unsettled at 0.69 eV.", "At a charge of +2, its 3 nearest Bi (at first 2.77 Å away) move about 0.25 Å outwards.", "These further numbers aren't settled. By HSE06's own states, at +2, +1 and 0, (+1/0) lies 0.00 eV inside the conduction band, and (+2/+1) lies 0.27 eV inside the conduction band."]}, "run_times": {"this_property": ["Our DFT code, r²SCAN single point, 2 runs (10 atoms): 12 s (49 k-points) and 20 s (169 k-points) on 4 vCPUs (AMD EPYC).", "Our DFT code, r²SCAN single point with band energies, 4 runs (10 atoms, 100 k-points): from 13 s (bands at 7 k-points) to 35 s (bands at 55 k-points) on 4 vCPUs, summing to 88 s.", "Our DFT code, HSE06 single point (10 atoms, 49 k-points): 60 s on 16 vCPUs (AMD EPYC).", "Our DFT code, r²SCAN DFPT Γ-point phonons, permittivity and Born charges with their ground state (10 atoms, 169 k-points, 392-point k-mesh for the density and further k-points of its own for the field's response): 6.1 min on 16 vCPUs (Intel Xeon).", "pydefect, finite-size charge corrections, 10 runs: 2 to 5 s each on 4 vCPUs (AMD EPYC), summing to 34 s.", "Its runs, timed or not, include those on the perfect crystal, and the semilocal search for the defect's structures."]}}